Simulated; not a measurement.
{"formula": "Na2PbMnCl6", "space_group": "R3", "property": "magnetic ground state among collinear orders", "method": {"name": "r²SCAN+U+rVV10 (U = 1.7 eV on Mn)", "program": "dft", "known_error": "On oxides and halides with a U in our tests, it told rightly whether a magnet has a net moment or is an antiferromagnet in 158 of 184, missed measured ordered moments by 0.3 μB on average, and gave an order to 10 of 11 that really have none. Its competing phases and elements may have used any of our builds. Put on one zero, their energies agreed within 0.13 meV per atom in nine of ten, but about one magnetic run in fifty ended in another state."}, "notes": ["The moments are spins alone, and a site's is that within a sphere whose radius is about 0.4 of its atom's shortest bond.", "The values with spin–orbit coupling rest on a further run, with no atom moved and the spins started along c. All the others leave it out.", "In our tests on five chlorides and bromides, the gap in r²SCAN with a U was up to 1.5 eV too narrow.", "With spin–orbit coupling a gap in r²SCAN+U+rVV10 is usually too narrow, so it needn't be nearer the real one than the gap without."], "caution": "Some of these results are doubtful; see the notes after them.", "values": {"magnetic_order": "antiferromagnetic", "kind_of_order_is_decided_in_this_method": true, "net_moment_μB_per_formula_unit": 0.0, "site_moments_μB": {"Mn": [4.49, -4.49]}, "with_spin_orbit": {"sizes_of_spin_moments_μB": {"Mn": 4.49}}, "without_it_on_the_same_k_points": {"sizes_of_spin_moments_μB": {"Mn": 4.49}}, "list_of_orders": [{"order": "the ground state's order (spins opposed in 2/3 of the Mn–Mn pairs at 6.87 Å and 1/3 at 7.34 Å)", "energy_meV_per_magnetic_atom": -0.9}, {"order": "spins opposed in none of the Mn–Mn pairs at 6.87 Å and all at 7.34 Å", "energy_meV_per_magnetic_atom": -0.8}, {"order": "spins opposed in 2/3 of the Mn–Mn pairs at 6.87 Å and 2/3 at 7.34 Å", "energy_meV_per_magnetic_atom": -0.2}, {"order": "parallel spins", "energy_meV_per_magnetic_atom": 0}]}, "structure": {"cell": {"a": 6.873, "c": 18.531}, "sites": [["Na", "3a", 0, 0, 0], ["Na", "3a", 0, 0, 0.4915], ["Pb", "3a", 0, 0, 0.1972], ["Mn", "3a", 0, 0, 0.6908], ["Cl", "9b", 0.0069, 0.362, 0.4266], ["Cl", "9b", 0.0388, 0.6575, 0.268]], "relaxed_in": "r²SCAN+U+rVV10 (U = 1.7 eV on Mn)", "starting_structure": "a calculated one from the Alexandria database"}, "ground_state": {"method": "r²SCAN+U+rVV10", "program": "dft", "energy_above_hull_meV_per_atom": 39}, "notes_on_the_results": {"notes": ["By their coarse meshes of k-points, the list's energies can be several meV off.", "The lowest orders that were compared lie within 1 meV per magnetic atom of each other, so in this method the crystal would order only below about 10 K, if at all, unless other pairs of spins couple more strongly.", "Spins are opposed in 2/3 of the Mn–Mn pairs at 6.87 Å and in 1/3 at 7.34 Å. The spins form alternating (101) layers, 5.7 Å apart. With its spins parallel, the net moment is 5.00 μB per formula unit, which counts the spin outside the spheres too.", "This is the lowest state found from four collinear starts. The list's distances and energies, per Mn, are from rougher runs with fewer k-points, on the structure relaxed from parallel spins. With the full k-points, and relaxed only where that promised a gain, this state lies 0.9 meV per Mn below parallel spins. Relaxing this order promised next to no gain, so its structure is the one to which the parallel start relaxed."]}}